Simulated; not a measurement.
{"material": "amorphous Nb₀.₆Hf₀.₄O₁.₄N₀.₆ on GaN", "family": "amorphous insulators on GaN and silicon carbide", "design": {"channel": "GaN", "host": "Nb", "guest": "Hf", "share": 0.4, "nitrogen": 0.3}, "what": "one cell of amorphous Nb₀.₆Hf₀.₄O₁.₄N₀.₆", "formula": "Hf14Nb21N21O49", "method": "Quenched from the melt with the learned potential PET-MAD, which also gave the vibrations, and relaxed with its cell in r²SCAN (our DFT code). The gap with vibrations is from one snapshot, so its difference from the gap at rest is noisy. A gap is at Γ. It passes over one filled level for every 20 anions, and up to as many empty ones that are spread over fewer than ten atoms. Our DFT code is version 0.2.0, and VASP is version 6.6.1, in our patched build r10. PET-MAD gives forces in two ways, as the gradient of its energy and by a quicker direct prediction, which needn't agree with it. This cell was quenched with the gradient, and the glasses in the method's own check against measurements with the direct forces. The optical permittivity is from r²SCAN in VASP.", "check_against_measurements": {"summary": "Barriers for holes were compared with 18 photoemission values from three groups, mostly of simple oxides on GaN. A change of insulator within one group's values was 0.63 eV off, against 1.03 eV for predicting no change, but among the metal oxides alone it was hardly better than predicting no change. Barriers for electrons failed the same check (1.6 eV off, no better than no change), and oxynitrides, the interface's own dipole and the other properties are unchecked.", "properties": {"barrier for holes": {"bar": "missed, with an error in a change of 0.63 eV, where 0.5 was allowed and predicting no change gives 1.03", "least_change_taken_as_resolved": "0.65 eV"}}, "failed": {"barrier for electrons": "an error in a change of 1.63 eV, against a bar of 0.50 and 1.60 for predicting no change"}}, "known_limit": "Against 12 measured cases on GaN and SiC, ten of this method's conduction edges were within about 0.8 eV, as often high as low. MgO's was about 3 eV too low, and that of an oxide of Al and Ti 1.5 eV too high. So a change in the barrier for electrons between insulators was no better than predicting none.", "caveats": ["By our own rule, a cell is partly crystallised if its cations' strongest Bragg peak is over half a perfect crystal's. Glassy ones have 0.15 to 0.4 of it, and some lie between.", "The hybrid's gaps of these glasses can miss those of real films by about 2 eV either way. Silica's is 9.9 eV against a measured 8.9 (Afanas'ev and Stesmans, 2000), and MgO's barriers on GaN are 2.3 eV for holes and 0.1 for electrons, against a measured 1.2 and 2.8 (Supardan and colleagues, 2019)."], "quench_ps": 14.1, "partly_crystallised": false, "density_g_cm3": 6.218, "optical_permittivity_zz": 5.084, "gap_ev": {"r2scan": 2.627, "hse06": 3.425, "dielectric_dependent_pbe0": 3.77, "dielectric_dependent_pbe0_with_vibrations": 3.711}, "cations": {"Hf": {"anions_around": 6.214, "median_bond_angstrom": 2.131}, "Nb": {"anions_around": 5.714, "median_bond_angstrom": 1.997}}, "largest_force_left_ev_angstrom": 0.04, "structure_from_learned_potential": {"lattice_angstrom": [[11.463, 0.0, 0.0], [0.0, 11.463, 0.0], [0.0, 0.0, 11.463]], "sites_fractional": [["Nb", 0.6068, 0.368, 0.7558], ["N", 0.9929, 0.2381, 0.3386], ["Nb", 0.0197, 0.3217, 0.1849], ["Nb", 0.3607, 0.5814, 0.7645], ["Hf", 0.8818, 0.3404, 0.7481], ["O", 0.1281, 0.4389, 0.1125], ["O", 0.7727, 0.9838, 0.2376], ["Nb", 0.1831, 0.6888, 0.9489], ["Nb", 0.8188, 0.8516, 0.5674], ["O", 0.4724, 0.2375, 0.7944], ["Nb", 0.047, 0.8217, 0.373], ["O", 0.1868, 0.6083, 0.6918], ["N", 0.2485, 0.26, 0.9243], ["O", 0.534, 0.3896, 0.6176], ["O", 0.205, 0.1279, 0.7094], ["N", 0.4308, 0.8009, 0.2228], ["O", 0.098, 0.9546, 0.627], ["Hf", 0.9273, 0.5982, 0.1656], ["N", 0.0181, 0.0021, 0.2865], ["N", 0.4229, 0.0082, 0.4642], ["O", 0.7763, 0.1711, 0.3926], ["Nb", 0.4272, 0.6577, 0.3064], ["N", 0.9914, 0.4616, 0.2979], ["Hf", 0.9137, 0.7685, 0.9361], ["Hf", 0.2634, 0.0153, 0.572], ["O", 0.4191, 0.762, 0.4407], ["Nb", 0.8204, 0.6163, 0.7089], ["O", 0.3537, 0.2428, 0.5768], ["O", 0.7562, 0.4036, 0.4057], ["N", 0.7057, 0.9829, 0.5912], ["O", 0.8822, 0.8353, 0.4181], ["N", 0.8266, 0.7427, 0.1002], ["O", 0.4206, 0.9077, 0.9068], ["N", 0.7392, 0.467, 0.7202], ["Hf", 0.2494, 0.1201, 0.0543], ["N", 0.7931, 0.6817, 0.8468], ["O", 0.4645, 0.3995, 0.3872], ["Nb", 0.7618, 0.1438, 0.5585], ["Hf", 0.947, 0.0997, 0.9493], ["O", 0.9329, 0.7781, 0.666], ["O", 0.7701, 0.5801, 0.2579], ["O", 0.5952, 0.1673, 0.542], ["Hf", 0.1215, 0.7797, 0.669], ["Hf", 0.0343, 0.1267, 0.6364], ["O", 0.6585, 0.3876, 0.9336], ["Nb", 0.1491, 0.0981, 0.3161], ["O", 0.4219, 0.1057, 0.0141], ["N", 0.0448, 0.6991, 0.2666], ["Hf", 0.1177, 0.4566, 0.6491], ["O", 0.2782, 0.5945, 0.3078], ["O", 0.5146, 0.6515, 0.9954], ["O", 0.0592, 0.304, 0.712], ["O", 0.2904, 0.0361, 0.2197], ["Nb", 0.9157, 0.368, 0.4225], ["Nb", 0.8803, 0.1036, 0.2774], ["O", 0.5201, 0.8599, 0.6156], ["N", 0.7226, 0.7165, 0.5883], ["N", 0.2905, 0.7349, 0.8242], ["O", 0.9423, 0.106, 0.7784], ["O", 0.0722, 0.7858, 0.8498], ["Nb", 0.3605, 0.9195, 0.3434], ["O", 0.4002, 0.3976, 0.0793], ["O", 0.8929, 0.4269, 0.0994], ["N", 0.6014, 0.9089, 0.0414], ["Nb", 0.7596, 0.8928, 0.0986], ["Hf", 0.5366, 0.6924, 0.5658], ["N", 0.4869, 0.6927, 0.7424], ["O", 0.9044, 0.042, 0.5449], ["O", 0.4042, 0.5605, 0.5902], ["O", 0.6515, 0.3925, 0.16], ["O", 0.2669, 0.7671, 0.0574], ["Nb", 0.3863, 0.3951, 0.5214], ["N", 0.2059, 0.9213, 0.3972], ["Hf", 0.4516, 0.7983, 0.0431], ["Hf", 0.7665, 0.3058, 0.0467], ["O", 0.9633, 0.5098, 0.7387], ["Hf", 0.1206, 0.5698, 0.3867], ["N", 0.1617, 0.2179, 0.1781], ["Nb", 0.4032, 0.8417, 0.7548], ["O", 0.4815, 0.4742, 0.8405], ["N", 0.8983, 0.1898, 0.1301], ["O", 0.727, 0.2406, 0.7122], ["Nb", 0.5382, 0.0301, 0.6102], ["O", 0.6774, 0.1527, 0.005], ["O", 0.2171, 0.4472, 0.4926], ["Nb", 0.5611, 0.0503, 0.9474], ["O", 0.9968, 0.4811, 0.5165], ["O", 0.5735, 0.6048, 0.4071], ["O", 0.1081, 0.0543, 0.9841], ["N", 0.0981, 0.7173, 0.4923], ["O", 0.0235, 0.6467, 0.0164], ["O", 0.1535, 0.137, 0.4805], ["N", 0.863, 0.9432, 0.9757], ["Hf", 0.5381, 0.4844, 0.0262], ["O", 0.5218, 0.5623, 0.2009], ["O", 0.3918, 0.0211, 0.7015], ["Nb", 0.2519, 0.4013, 0.0137], ["O", 0.8835, 0.2788, 0.9113], ["O", 0.5916, 0.0305, 0.7896], ["N", 0.2537, 0.5355, 0.9178], ["Nb", 0.6501, 0.4911, 0.3027], ["O", 0.2858, 0.4044, 0.7165], ["O", 0.9014, 0.2654, 0.5737], ["Nb", 0.316, 0.2448, 0.7598], ["O", 0.2838, 0.8428, 0.6274]]}, "structure_after_r2scan": {"lattice_angstrom": [[11.486, 0.086, 0.113], [0.086, 11.037, -0.023], [0.113, -0.023, 11.646]], "sites_fractional": [["Nb", 0.6072, 0.3653, 0.767], ["N", 0.0066, 0.2257, 0.328], ["Nb", 0.0252, 0.3139, 0.1775], ["Nb", 0.3759, 0.5889, 0.7713], ["Hf", 0.8853, 0.3404, 0.7473], ["O", 0.1234, 0.4397, 0.1018], ["O", 0.7692, 0.9779, 0.2337], ["Nb", 0.1846, 0.6888, 0.9394], ["Nb", 0.8128, 0.8605, 0.5661], ["O", 0.4894, 0.2237, 0.8061], ["Nb", 0.0469, 0.8159, 0.379], ["O", 0.1976, 0.6197, 0.7139], ["N", 0.2614, 0.2438, 0.9134], ["O", 0.5355, 0.3914, 0.6317], ["O", 0.2026, 0.1256, 0.6971], ["N", 0.4123, 0.781, 0.2167], ["O", 0.0928, 0.9526, 0.6024], ["Hf", 0.9338, 0.5988, 0.1603], ["N", 0.0208, 0.9897, 0.2801], ["N", 0.4215, 0.0166, 0.4398], ["O", 0.7999, 0.1818, 0.3905], ["Nb", 0.424, 0.6422, 0.3114], ["N", 0.992, 0.4553, 0.2946], ["Hf", 0.9126, 0.7687, 0.9325], ["Hf", 0.2617, 0.0128, 0.5636], ["O", 0.4098, 0.761, 0.4347], ["Nb", 0.8132, 0.622, 0.7099], ["O", 0.3774, 0.2295, 0.5685], ["O", 0.7635, 0.4114, 0.4153], ["N", 0.6861, 0.9932, 0.5756], ["O", 0.8802, 0.8327, 0.4217], ["N", 0.8204, 0.7395, 0.0941], ["O", 0.3625, 0.9587, 0.9452], ["N", 0.7408, 0.4635, 0.7305], ["Hf", 0.2602, 0.0928, 0.037], ["N", 0.7879, 0.6878, 0.8477], ["O", 0.4677, 0.4155, 0.3947], ["Nb", 0.7574, 0.1517, 0.5577], ["Hf", 0.944, 0.0971, 0.9447], ["O", 0.9244, 0.7886, 0.6675], ["O", 0.7798, 0.587, 0.2615], ["O", 0.6034, 0.1938, 0.512], ["Hf", 0.1138, 0.7832, 0.6646], ["Hf", 0.0333, 0.1292, 0.6311], ["O", 0.6558, 0.3877, 0.9418], ["Nb", 0.1465, 0.0945, 0.3072], ["O", 0.4353, 0.1448, 0.0504], ["N", 0.0487, 0.6948, 0.2712], ["Hf", 0.1272, 0.4631, 0.6526], ["O", 0.2783, 0.5723, 0.3051], ["O", 0.5079, 0.6571, 0.0028], ["O", 0.0619, 0.3097, 0.7102], ["O", 0.287, 0.0181, 0.2067], ["Nb", 0.9214, 0.357, 0.4174], ["Nb", 0.8829, 0.0951, 0.2694], ["O", 0.5028, 0.8767, 0.6051], ["N", 0.7174, 0.7208, 0.5914], ["N", 0.3285, 0.7479, 0.8622], ["O", 0.9476, 0.1096, 0.7752], ["O", 0.075, 0.7893, 0.8433], ["Nb", 0.3553, 0.9093, 0.3277], ["O", 0.395, 0.4059, 0.0809], ["O", 0.8944, 0.4263, 0.0984], ["N", 0.5764, 0.9124, 0.0603], ["Nb", 0.7452, 0.8914, 0.0934], ["Hf", 0.5337, 0.7046, 0.5654], ["N", 0.4994, 0.7069, 0.7426], ["O", 0.8951, 0.0375, 0.5557], ["O", 0.4062, 0.5702, 0.599], ["O", 0.6603, 0.3885, 0.1695], ["O", 0.2393, 0.7557, 0.0694], ["Nb", 0.3944, 0.3957, 0.5297], ["N", 0.2071, 0.9149, 0.3958], ["Hf", 0.4176, 0.8017, 0.038], ["Hf", 0.7678, 0.3056, 0.0488], ["O", 0.9632, 0.5214, 0.7242], ["Hf", 0.1227, 0.5559, 0.3852], ["N", 0.165, 0.2088, 0.1634], ["Nb", 0.4245, 0.8683, 0.7674], ["O", 0.4834, 0.4777, 0.8461], ["N", 0.9017, 0.1827, 0.125], ["O", 0.7291, 0.2317, 0.7118], ["Nb", 0.5189, 0.056, 0.564], ["O", 0.6839, 0.1435, 0.0033], ["O", 0.2308, 0.4486, 0.502], ["Nb", 0.547, 0.0568, 0.9702], ["O", 0.0159, 0.4578, 0.5107], ["O", 0.5801, 0.6142, 0.4079], ["O", 0.1021, 0.0494, 0.9782], ["N", 0.0983, 0.7037, 0.4972], ["O", 0.0235, 0.648, 0.0127], ["O", 0.1572, 0.1384, 0.4708], ["N", 0.8503, 0.9426, 0.9716], ["Hf", 0.5388, 0.4884, 0.0396], ["O", 0.5335, 0.5627, 0.2058], ["O", 0.3996, 0.0495, 0.6876], ["Nb", 0.2525, 0.3923, 0.0101], ["O", 0.8826, 0.2825, 0.9098], ["O", 0.5514, 0.9594, 0.8266], ["N", 0.2521, 0.5253, 0.9118], ["Nb", 0.6626, 0.4961, 0.3089], ["O", 0.2948, 0.3912, 0.7127], ["O", 0.9041, 0.2647, 0.575], ["Nb", 0.3295, 0.226, 0.7588], ["O", 0.2785, 0.8575, 0.6632]]}, "run_times": ["r²SCAN and HSE06 on the channel's crystal in our DFT code (4 atoms): 11 s on 16 vCPUs (Intel Xeon).", "melt and quench of the insulator on the channel with PET-MAD, 10 runs (281 atoms): 841 to 1,928 s each on 16 vCPUs (AMD EPYC, Intel Xeon).", "r²SCAN relaxation of the stack in our DFT code, 10 runs (371 atoms): 485 to 1,238 s each on 16 vCPUs (AMD EPYC, Intel Xeon).", "melt, quench and vibrations of the glass with PET-MAD, on its energy's gradient, 6 runs (105 atoms): 4,438 to 4,588 s each on 4 vCPUs (AMD EPYC).", "r²SCAN relaxation of the glass in our DFT code, 6 runs (105 atoms): 163 to 888 s each on 16 vCPUs (AMD EPYC, Intel Xeon).", "levels of the glass in our DFT code, once with HSE06 and twice with dielectric-dependent PBE0, 6 runs (105 atoms): 333 to 577 s each on 16 vCPUs (AMD EPYC, Intel Xeon)."]}